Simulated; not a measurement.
{"formula": "CaIrGa", "space_group": "Pnma", "property": "Bader charges", "method": {"name": "r²SCAN, with Bader's analysis of the density", "program": "our DFT code", "known_error": "In our tests on over 100 crystals, our DFT code's and VASP's mean charges of an element differed by 0.01 e in the median, and by about 0.3 e at most, in perchlorates, where our DFT code's match a calculation with all the electrons."}, "notes": ["A Bader charge is not an oxidation state: in a salt it's usually smaller, and in an alloy it also counts how the atoms share the space.", "Our own script averages the atoms' charges, and gives any maximum of the density on a bond between two like atoms of a non-metal or metalloid to those atoms.", "Electrons between the atoms, as in an electride, count as an atom's unless the density has a maximum there.", "The values leave out spin–orbit coupling."], "values": {"mean_charges_e": {"Ca": 1.37, "Ir": -1.58, "Ga": 0.21}, "mean_basin_volumes_Å3": {"Ca": 13.1, "Ir": 28.2, "Ga": 16.2}}, "structure": {"cell": {"a": 7.233, "b": 4.4, "c": 7.231}, "sites": [["Ca", "4c", 0.0082, 0.25, 0.1865], ["Ir", "4c", 0.3234, 0.25, 0.9171], ["Ga", "4c", 0.1786, 0.25, 0.5968]], "relaxed_in": "r²SCAN", "starting_structure": "a calculated one from the Open Quantum Materials Database"}, "ground_state": {"method": "r²SCAN", "program": "our DFT code", "energy_above_hull_meV_per_atom": 0, "magnetic_order": "none"}, "run_times": {"this_property": ["Our DFT code, r²SCAN single point with Bader charges (12 atoms, 400 k-points): 14 s on 16 vCPUs (AMD EPYC)."]}}